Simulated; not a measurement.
{"film": "amorphous InGaZnO₄ (cooled at 3 K/ps)", "defect": "two H in an oxygen vacancy", "method": "Plane-wave PAW DFT in VASP 6.6.1, with the potentials In_d, Ga_d_GW, Zn, O and H, at 450 eV, in a periodic amorphous cell of about 72 metal atoms, made self-consistent at the one k-point (¼, ¼, ¼). Each run begins with a rough one in PBEsol, which in a charged cell gives a BRMIX warning, as it starts from neutral atoms. Every run is a single point at a structure that r²SCAN relaxed in our DFT code, in a cell that a learned potential had quenched. A defect's structure is a minimum from a search about one site. It needn't be the lowest there, nor its charge the stable one. The cell has one defect for about 100 O, and a uniform background cancels any charge. Its O are matched to the perfect film's by the least movement, which also names any vacant site, and a distance from the defect is from the nearest of that site and its H. r²SCAN and LAK are meta-GGAs, and HSE06 is a screened hybrid. A shift is a core electron's binding energy, as XPS sees it, less its element's mean in the perfect cell. An initial-state shift has no hole, and is that of the depth of r²SCAN's 1s level, for the metals too. A shift with the hole comes from the cost in total energy of taking an electron from one atom's O 1s, In 3d, Ga 2p or Zn 2p shell and out of the cell, while the valence electrons relax, without spin, and the atoms and the other core electrons are held. That cost less the 1s level's depth is set against its mean over eight O, or two atoms of that metal, drawn at random from the perfect cell, and the difference is added to the initial-state shift. A defect's cell is aligned with the perfect one on the levels of the half of the atoms that lie furthest from the defect. The atoms described are any hydroxyl's O, the nearest metal to any H on metal and, where electrons are trapped, the nearby metal or pair of metals whose spheres gain most s electrons in r²SCAN. Beside an H, those must also match the metals that hold the electrons in our DFT code. If that leaves no O or no metal, the most changed one is added, which is that within 4 Å whose 1s level the defect moves most, up or down. In, Ga and Zn count as bonded to O within 2.65, 2.35 and 2.5 Å, and to H within 2.45, 2.2 and 2.25, and H to O within 1.3.", "film's_making": "The film is modelled by 8 cubic, periodic and stoichiometric cells of 168 atoms, with no surface and no hydrogen of their own. A learned potential cooled each from a melt, at 3 K/ps from 1,900 to 700 K, at no pressure. r²SCAN relaxed the cells to zero pressure, though a cube keeps a shear stress of about 1 GPa, and aged them: it put a vacancy (neutral, and +2) or a proton at each O, or a hydride beside each metal atom, relaxed, undid that and relaxed again, and kept any form that was over 0.04 eV lower with no O–O or metal–metal bond. A wider search can still find lower ones. A sputtered or ALD film isn't made so, and its structure may differ.", "known_errors": "An initial-state shift can have the wrong sign beside a defect: in our first 450 or so defects, r²SCAN's hole added 0.4 to 1.0 eV at a hydroxyl, and took 0.3 to 1.0 eV from a metal with trapped electrons, 0.2 ± 0.1 from a hydride's metal and 0.1 ± 0.2 from an O beside a vacancy. Beside a charged defect that was alone, with no free carriers, the shifts would be roughly 0.2 eV higher for each positive charge and lower for each negative one, which can be 100% of them, and that isn't added. The few drawn atoms leave the zero of the shifts with a hole unsure by about 0.04 eV, or 8% of a shift of 0.5 eV. In five defects' cells, a cutoff of 600 eV or four k-points moved r²SCAN's shifts by at most 0.01 eV, or 2% of their mean size. Between gases, such shifts were within about 5% of those of PySCF with all electrons, though each metal had only two or three gases. No larger cell was tried, and no second code has repeated a film.", "lab_check": "Against hydroxyls' measured O 1s shifts in eight crystalline hydroxides and oxyhydroxides, r²SCAN's were 14% (0.16 eV) off on average, mostly too small, which passes our bar of 25%. LAK's and HSE06's were 12% off. In amorphous InGaZnO₄, ZnGa₂O₄ and ZnAl₂O₄, seven separations of O 1s from a metal's line, less the same in that metal's own oxide, were 92% (0.23 eV) off in r²SCAN, which misses that bar, though the sources themselves scatter by 0.1 to 0.3 eV. The shifts of metal–metal bonds in GaSe and InSe had the right sign and were 33% too small, but are too few for a test. No shift at a vacancy or a hydride was checked.", "series": "XPS shifts: pairs of H in oxygen vacancies in amorphous InGaZnO₄ (cooled at 3 K/ps)", "cell": {"name": "cell 3, site 72", "atoms_with_no_defect": "In24 Ga24 Zn24 O96", "side_Å": 12.85, "film's_density_g/cm³": 5.88}, "charge": "0", "hydrogen_is": "two H on metals", "metals_about_the_vacant_site_in_the_perfect_film": "InGaZn2", "atoms_within_4_Å_of_the_defect_or_described_below,_by_their_numbers_in_this_cell,_xyz_in_Å": "the vacant site: -0.26 1.72 -0.39; H 167: 0.00 0.00 0.00; H 168: -0.15 2.27 -0.83; Ga 43: -0.30 3.52 0.22; Zn 51: 0.80 2.09 -2.23; In 15: 0.31 0.55 1.65; O 118: -2.39 1.40 0.57; O 149: -1.15 -0.82 -1.95; Zn 69: -2.26 0.32 -0.92; In 8: -0.13 -2.32 -0.95; O 125: 0.08 -2.25 1.16; O 107: 0.12 2.98 2.01; O 136: 1.16 4.58 -0.12; O 97: -1.91 4.27 -0.13; O 142: 2.08 0.69 -1.73; O 99: 2.12 1.49 1.06; O 143: -0.38 1.61 -3.69; O 88: -1.46 0.13 2.71; O 123: 1.43 3.84 -2.97; Ga 31: 3.09 0.66 -0.20; O 77: -3.32 1.96 -1.98; In 17: -2.18 2.68 -3.55; O 154: 1.71 -0.40 3.03; In 3: -3.65 2.98 -0.01; O 130: 3.55 -1.18 0.02; O 121: 1.90 -3.14 -0.87; Ga 44: 2.09 5.22 -1.64; In 13: -1.58 -2.34 2.55; Zn 71: 2.34 3.13 2.02; O 116: -1.87 4.69 -3.25; In 2: 1.99 -3.07 1.36; Ga 46: -3.06 1.15 2.30", "atoms": [{"line": "O 1s of atom 125", "is": "the most changed O within 4 Å", "neighbours_(and_how_many_O_each_metal_has)": "In at 2.08 Å (5 O), In at 2.12 Å (5 O), In at 2.17 Å (6 O)", "from_the_defect_Å": 2.54, "in_the_perfect_film": "In at 2.16 Å (5 O), In at 2.18 Å (5 O), In at 2.34 Å (6 O), In at 2.40 Å (6 O)", "moved_from_there_Å": 0.56, "initial-state_shift_in_r²SCAN_eV": -0.03, "of_which_the_change_from_the_perfect_film_eV": -0.8, "shift_with_the_hole_eV": {"r²SCAN": -0.35, "LAK": -0.35, "HSE06": -0.33}}, {"line": "In 3d of atom 15", "is": "the nearest metal to an H on metal", "neighbours": "O at 2.11, 2.12, 2.18 and 2.47 Å; H at 1.76 Å; nearest metal Zn at 3.30 Å", "from_the_defect_Å": 1.76, "in_the_perfect_film": "O at 2.05, 2.07, 2.24, 2.29, 2.34 and 2.56 Å; nearest metal Ga at 3.21 Å", "moved_from_there_Å": 0.18, "initial-state_shift_in_r²SCAN_eV": 0.14, "of_which_the_change_from_the_perfect_film_eV": -0.4, "shift_with_the_hole_eV": {"r²SCAN": -0.04, "LAK": -0.04, "HSE06": -0.05}}, {"line": "Ga 2p of atom 43", "is": "the nearest metal to an H on metal", "neighbours": "O at 1.81, 1.84 and 1.92 Å; H at 1.64 Å; nearest metal Zn at 3.05 Å", "from_the_defect_Å": 1.64, "in_the_perfect_film": "O at 1.81, 1.84, 1.88 and 1.92 Å; nearest metal Zn at 3.07 Å", "moved_from_there_Å": 0.13, "initial-state_shift_in_r²SCAN_eV": 0.15, "of_which_the_change_from_the_perfect_film_eV": 0.27, "shift_with_the_hole_eV": {"r²SCAN": -0.04, "LAK": -0.04, "HSE06": -0.03}}], "other_atoms_within_4_Å": {"columns": "the atom (and its neighbours), its distance from the defect in Å, its initial-state shift in r²SCAN, and the change in that from the perfect film, in eV", "rows": ["Zn 51 (3 O and 1 H, was 4 O) 1.71 0.41 0.43", "O 118 (InGaZn, was InGaZn2) 2.36 -0.70 0.21", "O 149 (InGaZn) 2.41 0.36 0.06", "Zn 69 (4 O, was 5 O) 2.46 0.17 0.32", "In 8 (5 O) 2.51 0.52 0.01", "O 107 (InGa2Zn) 2.74 0.43 0.09", "O 136 (Ga2Zn) 2.75 -0.14 0.00", "O 97 (InGaZn) 2.76 -0.41 -0.12", "O 142 (Ga2Zn) 2.79 0.17 0.00", "O 99 (InGaZn) 2.80 -0.49 -0.26", "O 143 (In2Zn) 2.95 -0.35 0.09", "O 88 (In2GaZn) 3.08 -0.03 -0.34", "O 123 (InGaZn2) 3.09 0.00 0.03", "Ga 31 (4 O) 3.17 -0.31 -0.03", "O 77 (In3Zn) 3.39 -0.10 0.08", "In 17 (4 O, was 5 O) 3.42 -0.06 0.08", "O 154 (InGa2) 3.50 0.14 0.08", "In 3 (6 O) 3.63 -0.39 0.00", "O 130 (Ga3) 3.74 0.47 -0.04", "O 121 (In2GaZn) 3.77 0.66 -0.03", "Ga 44 (5 O) 3.80 -0.39 -0.01", "In 13 (6 O) 3.81 -0.18 -0.43", "Zn 71 (4 O) 3.82 0.16 0.02", "O 116 (In3) 3.84 -0.56 0.00", "In 2 (5 O) 3.90 0.28 -0.28", "Ga 46 (5 O) 3.93 -0.60 0.00"]}, "initial-state_shifts_in_r²SCAN_of_the_cell's_95_O": {"mean_change_from_the_perfect_film_of_the_16_within_4_Å_eV": -0.06, "greatest_eV": {"here": 1.11, "at_the_same_sites_in_the_perfect_film": 1.07}, "number_over_+0.8_eV": {"here": 1, "at_the_same_sites_in_the_perfect_film": 1}}, "mean_seconds_for_one_hole_on_16_vCPUs,_with_the_last_two_starting_from_r²SCAN's_orbitals": {"the start in PBEsol": 285, "r²SCAN": 438, "LAK": 574, "HSE06": 2732}, "run_times": ["r²SCAN ground state, with core levels and field gradients, in VASP, 2 runs (168 to 169 atoms): 612 to 847 s each on 16 vCPUs (AMD EPYC).", "single points with a core hole in r²SCAN, then LAK, then HSE06, in VASP, 3 runs (169 atoms): 2,882 to 5,333 s each on 16 vCPUs (AMD EPYC, Intel Xeon).", "LAK ground state, with core levels and field gradients, in VASP (169 atoms): 599 s on 16 vCPUs (Intel Xeon).", "HSE06 ground state, with core levels and field gradients, in VASP (169 atoms): 2,819 s on 16 vCPUs (AMD EPYC)."]}